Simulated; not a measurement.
{"formula": "Ba2MgS2Br2", "space_group": "I4/mmm", "property": "effective masses", "method": {"name": "r²SCAN+rVV10 without spin–orbit coupling or phonons, as the bare bands' conductivity masses, averaged over each edge's carriers at 300 K", "program": "The DFT code and BoltzTraP2 26.3.1", "known_error": "In our tests against HSE06 with spin–orbit coupling, r²SCAN's mean masses were 8% off for the electrons of 12 semiconductors and 13% off for the holes of nine, which were mostly too light."}, "notes": ["A carrier's mass is the harmonic mean over directions.", "The distance to the next band is the least at one k-point, among the states within 0.1 eV of the edge.", "Values are capped at 50 mₑ. A heavier mass is only rough, and the interpolation's noise can make it far too light.", "Coordinates of k are in the reciprocal axes of the conventional cell.", "The remaining notes are on the crystal's structure and ground state.", "The gap in r²SCAN+rVV10 is typically 20 to 30% too narrow, by our tests."], "values": {"electron_mass_mₑ": 0.78, "electron_masses_by_direction_mₑ": {"in the ab plane": 1.1, "along c": 0.48}, "electron_density_of_states_mass_mₑ": 1.1, "effective_density_of_conduction_states_at_300_K_per_cm3": 2.7e+19, "conduction_bottom_at": "zone-boundary point k = (0, 0, 1)", "distance_to_the_next_conduction_band_eV": 0.01, "hole_mass_mₑ": 0.94, "hole_masses_by_direction_mₑ": {"in the ab plane": 0.63, "along c": "over 50"}, "hole_density_of_states_mass_mₑ": 2.1, "effective_density_of_valence_states_at_300_K_per_cm3": 7.6e+19, "valence_top_at": "zone-boundary point k = (0.5, 0.5, 0)", "distance_to_the_next_valence_band_eV": 0.36}, "structure": {"cell": {"a": 4.938, "c": 16.582}, "sites": [["Ba", "4e", 0, 0, 0.3801], ["Mg", "2a", 0, 0, 0], ["S", "4c", 0, 0.5, 0], ["Br", "4e", 0, 0, 0.1797]], "relaxed_in": "r²SCAN+rVV10", "starting_structure": "a calculated one, made by putting other elements into a structure from the Materials Project or the Crystallography Open Database and relaxing it with the learned potential PET-OMat"}, "ground_state": {"method": "r²SCAN+rVV10", "program": "dft", "energy_above_hull_meV_per_atom": 22, "magnetic_order": "none"}, "notes_on_the_results": {"notes": ["Holes, whose edge lies at the zone-boundary point k = (0.5, 0.5, 0): 0.63 mₑ in the ab plane and 13000 along c, with a harmonic mean of 0.94. Their density-of-states mass, with all bands and valleys, is 2.10 mₑ. At the edge's own wavevector, the next band lies 0.36 eV lower. Among the states within 0.1 eV of the edge, that vertical distance is no smaller."]}, "run_times": {"this_property": ["r²SCAN+rVV10 single point with band energies, 3 runs (7 atoms, 75 k-points): from 6 s (bands at 1 k-point) to 14 s (bands at 32 k-points) on 4 vCPUs (Intel Xeon), summing to 28 s.", "r²SCAN+rVV10 single point with band energies, 4 runs (7 atoms, 75 k-points): from 7 s (bands at 250 k-points) to 20 s (bands at 320 k-points) on 16 vCPUs (Intel Xeon), summing to 43 s.", "BoltzTraP2, band interpolation and Boltzmann transport (7 atoms, 4 bands, 425 irreducible k-points): 8 s on 4 vCPUs (AMD EPYC).", "Together these used 14 vCPU-minutes."]}}